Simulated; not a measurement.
{"formula": "Al2CS", "space_group": "P-4m2", "property": "point defect", "of": {"defect": "Mg on Al's site"}, "method": {"name": "DD-RSH-CAM supercell at one k-point, with the atoms held where r²SCAN left them after a search in PBEsol, and corrected for its size, with a higher spin's energy counted from its closed shell's by a second code", "program": "VASP 6.6.1, with our DFT code for the band gap and the permittivities, our DFT code for the energy of a higher spin against its closed shell, and pydefect 0.10.1 for the correction", "known_error": "Four deep acceptors' levels were 0.4 to 1.2 eV deeper than measured. None of those checks against measurement had a state whose energy was counted from its closed shell's by a second code, as one is here."}, "notes": ["Charges from +1 to −1 were calculated, in a supercell of 64 atoms whose images lie 10.3 Å apart. There, at one mean-value k-point, away from Γ, VASP relaxed eight defect structures with PBEsol, and then, with r²SCAN, the best at each charge that the defect held. A relaxation stops, often at its first step in the second functional, once it is predicted to gain under 4 meV more in the first or 8 meV in the second, and that gain is counted. One that runs out of steps may have up to 50 meV left. The size correction (after Kumagai and Oba) uses a static permittivity of 9.4 to 11.0 by axis.", "VASP then ran DD-RSH-CAM on four of the defect's structures and on the perfect cell, with the atoms held. Those are the states that were stable in r²SCAN or might become so, and the hybrid hasn't tested any other charge. The valence-band top is the perfect cell's highest level, moved by r²SCAN's step from its k-point to the true top, and the gap of 1.5 eV is DD-RSH-CAM's by our DFT code. DD-RSH-CAM's share of exact exchange falls from 100% at short range to 16% at long range, which is the inverse of the crystal's electronic permittivity, and is half way between at 0.4 Å."], "caution": "The crystal's structure or ground state is in some doubt; see the notes after the results.", "values": {"host_band_gap_eV": 1.53, "stable_charges": [1, 0, -1], "transition_levels": [{"charges": "+1/0", "above_valence_band_eV": 0.54, "below_conduction_band_eV": 0.99}, {"charges": "0/-1", "above_valence_band_eV": 1.13, "below_conduction_band_eV": 0.4}]}, "structure": {"cell": {"a": 3.443, "c": 5.131}, "sites": [["Al", "2g", 0, 0.5, 0.1885], ["C", "1a", 0, 0, 0], ["S", "1c", 0.5, 0.5, 0.5]], "relaxed_in": "r²SCAN", "starting_structure": "a calculated one from the Open Quantum Materials Database"}, "ground_state": {"method": "r²SCAN", "program": "our DFT code", "energy_above_hull_meV_per_atom": 48, "magnetic_order": "none"}, "notes_on_the_results": {"notes": ["As the Fermi level rises through the gap, the defect's charge goes from +1 to 0, then −1. (+1/0) lies 0.54 eV above the valence-band top and 0.99 eV below the conduction-band bottom. (0/−1) lies 1.13 eV above the valence-band top and 0.40 eV below the conduction-band bottom.", "At a charge of −1, it has 2 C at 2.13 Å and 2 S at 2.44 Å, where Al had 2 C at 1.97 Å and 2 S at 2.35 Å. At a charge of 0, with one unpaired electron and 66% of the atoms' spin on two C, it has 2 C at 2.19 Å and 2 S at 2.41 Å, where Al had 2 C at 1.97 Å and 2 S at 2.35 Å. At a charge of +1, with two unpaired electrons and 58% of the atoms' spin on two C, it has 2 C at 2.21 Å and 2 S at 2.42 Å, where Al had 2 C at 1.97 Å and 2 S at 2.35 Å.", "Where a closed shell's last filled and first empty orbitals lay close in energy and were at least partly localised, our DFT code relaxed it in r²SCAN both without spin and as a triplet. For the charge of +1, where they lay 0.21 eV apart, the triplet was then relaxed in VASP too, and there it lies 1.13 eV lower than the closed shell once the spread carriers have moved with the band edges (0.20 eV lower before), and so takes its place. Our DFT code then ran DD-RSH-CAM on both spins, each held at its own structure in r²SCAN. The higher spin's energy is VASP's for the closed shell plus our DFT code's difference, and its atoms' spins are our DFT code's, by Hirshfeld's partition. In DD-RSH-CAM the triplet at +1 is 0.42 eV lower than the closed shell, and takes its place. No state with opposed spins and no net moment was sought.", "Each charge's spin was chosen at a k-point that splits degenerate levels, and in PBEsol unless another came close there or a triplet was run as above, so a higher one may be the true one. Only the nearest neighbours are listed, so longer bonds may be left out.", "The remaining notes are on the crystal's structure and ground state.", "The crystal lies 48 meV per atom above another structure of this formula, one from OQMD in space group I-42d.", "At its size, the gap in r²SCAN is typically 20 to 40% too narrow, by our tests, and can be under half the real one."]}, "run_times": {"this_property": ["Our DFT code, r²SCAN DFPT permittivity and Born charges with their ground state (4 atoms, 256 k-points, further k-points of its own for the field's response): 18 s on 4 vCPUs (AMD EPYC).", "Our DFT code, RPA@r²SCAN dielectric matrix at one q-point with its ground state (4 atoms, 8 k-points, 546 empty bands, 150 eV screening cutoff): 6 s on 4 vCPUs (Intel Xeon).", "Our DFT code, DD-RSH-CAM single point (4 atoms, 256 k-points): 8 s on 16 vCPUs (Intel Xeon).", "Our DFT code, DD-RSH-CAM's screened stand-in single point with band energies (4 atoms, 256 k-points, bands at 1 k-point): 13 s on 16 vCPUs (Intel Xeon).", "Our DFT code, r²SCAN single point (4 atoms, 150 k-points): 5 s on 4 vCPUs (Intel Xeon).", "Our DFT code, HSE06 single point with band energies (4 atoms, 256 k-points, bands at 1 k-point): 13 s on 16 vCPUs (Intel Xeon).", "Our DFT code, r²SCAN single point with band energies (4 atoms, 432 k-points, bands at 4 k-points): 8 s on 4 vCPUs (Intel Xeon).", "Our DFT code, r²SCAN DFPT Γ-point phonons, permittivity and Born charges with their ground state (4 atoms, 256 k-points, further k-points of its own for the field's response): 20 s on 4 vCPUs (AMD EPYC).", "pydefect, finite-size charge corrections, 18 runs: 2 to 5 s each on 4 vCPUs, summing to 48 s.", "Our DFT code, r²SCAN relaxation of a supercell's atoms, to compare its spins, 2 runs (64 atoms, 1 k-point): 72 s (2 steps) and 3.6 min (spin-polarised, 4 steps) on 4 vCPUs (Intel Xeon).", "Our DFT code, DD-RSH-CAM single point of a supercell, to compare its spins, 2 runs (64 atoms, 1 k-point): 43 s and 87 s (spin-polarised) on 4 vCPUs (Intel Xeon).", "Its runs, timed or not, include those on the perfect crystal, and the semilocal search for the defect's structures."]}}